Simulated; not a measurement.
{"formula": "TaFeNi14", "space_group": "P4/mmm", "property": "electric field gradients and quadrupole couplings", "method": {"name": "r²SCAN", "program": "our DFT code", "known_error": "In our tests on 74 crystals, none a known magnet or with a U, 83 quadrupole couplings lay typically 10% from the measured ones, but small ones can be far off, and in four salts with nearly degenerate d orbitals Fe's Mössbauer splittings were mostly 1.6 to 3 times too large."}, "notes": ["The gradients are for atoms at rest. Vzz is the tensor's principal value of largest size. A coupling is the size of eQVzz/h, for the isotope's tabulated quadrupole moment Q (Stone, IAEA, INDC(NDS)-0833, 2021). A site's number counts its element's sites in the structure's order.", "Spin–orbit coupling is left out, which can move the gradients at and beside Ta. In our tests it moved some heavy elements' by next to nothing, and Bi's in Bi₂Se₃ by over half.", "The gradients are those of the magnetic state, whose order, uneven filling of the orbitals or slight distortion can give a site a gradient or an asymmetry that the structure's symmetry forbids. Where it makes a site's atoms differ, the largest is given. An NQR line leaves out the hyperfine field of that order, which would split it.", "The remaining notes are on the crystal's structure and ground state.", "r²SCAN puts the magnetic metals Cr, Fe and Co too low in energy beside many of their compounds, so one that has been made can seem unstable, most of all where that element is among its competing phases.", "r²SCAN can give a metal moments that are too large, or that the real one lacks, and can choose the wrong order."], "caution": "Some of these results are doubtful; see the notes after them.", "structure": {"cell": {"a": 5.008, "c": 7.028}, "sites": [["Ta", "1a", 0, 0, 0], ["Fe", "1c", 0.5, 0.5, 0], ["Ni", "1b", 0, 0, 0.5], ["Ni", "1d", 0.5, 0.5, 0.5], ["Ni", "2e", 0, 0.5, 0.5], ["Ni", "2f", 0, 0.5, 0], ["Ni", "8r", 0.2531, 0.2531, 0.2556]], "relaxed_in": "r²SCAN", "starting_structure": "a calculated one from the Alexandria database"}, "values": {"sites": {"Ta": {"Vzz_1e21_V_per_m2": -4.62, "asymmetry": 0.0, "isotope": "181Ta", "quadrupole_coupling_size_MHz": 354, "highest_NQR_line_MHz": 76.0}, "Fe": {"Vzz_1e21_V_per_m2": -0.82, "asymmetry": 0.0}, "Ni1": {"Vzz_1e21_V_per_m2": -1.89, "asymmetry": 0.0, "Vzz_axis": "along c", "isotope": "61Ni", "quadrupole_coupling_size_MHz": 7.42, "highest_NQR_line_MHz": 3.71}, "Ni2": {"Vzz_1e21_V_per_m2": -2.77, "asymmetry": 0.0, "Vzz_axis": "along c", "isotope": "61Ni", "quadrupole_coupling_size_MHz": 10.8, "highest_NQR_line_MHz": 5.42}, "Ni3": {"Vzz_1e21_V_per_m2": -1.69, "asymmetry": 0.32, "Vzz_axis": "at right angles to c (towards a neighbouring Ni)", "isotope": "61Ni", "quadrupole_coupling_size_MHz": 6.61, "highest_NQR_line_MHz": 3.36}, "Ni4": {"Vzz_1e21_V_per_m2": 3.14, "asymmetry": 0.41, "Vzz_axis": "at right angles to c (towards a neighbouring Ta)", "isotope": "61Ni", "quadrupole_coupling_size_MHz": 12.3, "highest_NQR_line_MHz": 6.31}, "Ni5": {"Vzz_1e21_V_per_m2": -1.01, "asymmetry": 0.63, "Vzz_axis": "along its bonds to Ni and Ta", "isotope": "61Ni", "quadrupole_coupling_size_MHz": 3.97, "highest_NQR_line_MHz": 2.11}}}, "ground_state": {"method": "r²SCAN", "program": "our DFT code", "energy_above_hull_meV_per_atom": 48, "magnetic_order": "ferromagnetic"}, "notes_on_the_results": {"notes": ["By Löwdin's projections, Ni1's d orbitals hold 8.78 electrons, and dxy + dx²−y² − (dxz + dyz)/2 − dz² is −0.06, with z along the axis of Vzz; Ni2's d orbitals hold 8.83 electrons, and dxy + dx²−y² − (dxz + dyz)/2 − dz² is −0.11, with z along the axis of Vzz; Ni4's d orbitals hold 8.83 electrons, and dxy + dx²−y² − (dxz + dyz)/2 − dz² is +0.02, with z along the axis of Vzz. These counts move charge from anions to cations, so they compare only between sites with like neighbours, and to about 0.03 electron. A positive imbalance makes Vzz more positive, but uneven p orbitals, which aren't counted, often outweigh it.", "The gradient at Ni1, Ni2, Ni3, Ni4 and Ni5 is less sure than the known error says. In our repeats of gradients over 0.3 × 10²¹ V/m² that passed our other checks, our DFT code's and VASP's sizes differed by over a quarter at 17 of 48 sites of Ni and 12 of 44 of Ir, against 4% of all others.", "At Ta and Fe, a coarser mesh of k-points may change the gradient by up to a quarter, or by 0.04 × 10²¹ V/m² where it is small."]}, "run_times": {"this_property": ["Our DFT code, r²SCAN single point with electric field gradients, 2 runs (16 atoms, spin-polarised): 76 s (490 k-points) and 99 s (1,134 k-points) on 16 vCPUs (Intel Xeon).", "Our DFT code, r²SCAN single point (16 atoms, 1,210 k-points, spin-polarised): 71 s on 16 vCPUs (AMD EPYC).", "Together these used 66 vCPU-minutes."]}}